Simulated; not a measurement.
{"material": "amorphous Si₅₆N₄₄ at 2.637 g/cm³", "family": "covalent amorphous films", "design": {"base": "Si", "second": "N", "second_percent": 44, "third": null, "third_percent": 0, "fourth": null, "fourth_percent": 0, "packing": 94}, "nominal_atomic_percent": {"N": 44.0, "Si": 56.0}, "method": "One cell of this glass, which learned potentials quenched from the melt and DFT then relaxed. One cell's values scatter about the glass's. Springs hindered gas molecules from forming while it was hot, and where there is Si they also hinder any O from bonding to C or H. The density is an input. So fast a quench leaves far more dangling bonds than a real film has, and the composition may really crystallise or unmix. VASP then calculated the cells in r²SCAN+rVV10 at one k-point, without spin. A cell counts as relaxed if no force is over 0.15 eV/Å. A learned potential proposes how the ions follow a strain or a field, and directions in which it slides are pinned. That can leave one cell's modulus a fifth too high. The moduli are Voigt's averages, an upper bound. Neighbours are counted within 0.4 Å of the sum of their covalent radii but not across four-membered rings, and their means are over the atoms other than hydrogen. The mean bond length averages each kind of bond's median, and leaves out bonds to hydrogen. The formation energy is from the elements' crystals and molecules, whose runs had their own cutoff and k-meshes, with no correction. The electrons' responses are plain r²SCAN's. The spectrum is of independent electrons on a finer mesh, with the empty bands raised by HSE06's shift. The index is at 633 nm, from ε∞ in a finite field, with that spectrum's dispersion. A defect's absorption can pull a cell's index below √ε∞.", "check_against_measurements": {"summary": "Against measurements on deposited films, at their measured densities, this method's mean error, and its root-mean-square error in a change, were: Young's modulus 15% high and 31% (9 cases, and 4 with no value); index 31% high and 76% (10 cases, and 7 with no value); dielectric constant κ 4% low and 23% (13 cases, and 1 with no value). Over amorphous materials of all sorts, they were 1% high and 2% for 50 bond lengths, and 1% high and 13% for 53 coordination numbers. The index did no better than predicting no change. No formation energy or thermal conductivity was compared.", "properties": {"Young's modulus": {"bar": "missed, with an error in a change of 31%, against a bar of 22% and 143% for predicting no change", "least_change_taken_as_resolved": "37%"}, "dielectric constant κ": {"bar": "missed, with an error in a change of 23%, against a bar of 15% and 40% for predicting no change", "least_change_taken_as_resolved": "27%"}, "mean bond length": {"bar": "missed, with an error in a change of 2.7% among films, against a bar of 2% and 22% for predicting no change", "least_change_taken_as_resolved": "4%"}, "mean coordination number": {"bar": "missed, with an error in a change of 13% (15% among films), against a bar of 10% and 69% for predicting no change", "least_change_taken_as_resolved": "17%"}}, "failed": {"refractive index": "an error in a change of 76%, against a bar of 3.5% and 18% for predicting no change"}}, "atoms_in_the_cell": {"N": 44, "Si": 56}, "density_g_per_cm3": 2.637, "youngs_modulus_gpa": 177.38, "mean_coordination": 3.5, "mean_bond_length_angstrom": 1.907, "formation_energy_ev_per_atom": -0.683, "pressure_gpa": -2.944, "bulk_modulus_gpa": 104.626, "shear_modulus_gpa": 72.85, "failures": [], "structure_from_the_learned_potential": {"cubic_cell_side_angstrom": 11.129, "positions_angstrom": {"N": [[1.295, 4.512, 8.263], [8.276, 1.971, 5.867], [1.263, 4.8, 11.012], [7.84, 10.334, 7.081], [8.235, 10.364, 9.958], [1.689, 5.842, 2.558], [1.04, 2.291, 6.739], [3.394, 2.076, 5.537], [7.628, 7.928, 8.975], [6.38, 3.119, 4.215], [8.782, 4.478, 4.424], [1.54, 7.667, 11.066], [10.484, 0.295, 6.242], [3.745, 4.825, 9.569], [5.819, 0.719, 5.655], [1.463, 4.434, 5.209], [10.094, 4.214, 6.87], [2.781, 6.989, 8.408], [3.861, 4.106, 3.666], [5.97, 5.611, 8.213], [7.763, 1.781, 10.897], [6.303, 5.552, 5.458], [4.902, 9.82, 7.262], [10.068, 5.463, 9.517], [5.904, 3.146, 6.944], [5.816, 3.163, 9.732], [10.455, 6.507, 1.021], [2.985, 10.59, 1.267], [3.704, 4.778, 6.658], [9.06, 1.301, 8.406], [6.135, 5.445, 11.077], [6.783, 5.492, 2.695], [4.469, 1.442, 3.017], [6.331, 0.845, 8.501], [8.612, 4.309, 0.6], [3.025, 9.577, 9.568], [4.72, 1.246, 0.109], [9.889, 1.826, 1.639], [3.662, 4.841, 1.027], [2.175, 11.118, 7.261], [3.677, 1.915, 8.455], [4.345, 7.538, 10.927], [10.581, 2.808, 10.128], [6.093, 3.18, 1.519]], "Si": [[4.324, 9.644, 4.024], [0.458, 10.988, 7.548], [6.599, 2.24, 5.654], [2.876, 5.278, 8.178], [7.827, 7.663, 10.734], [2.838, 4.082, 10.856], [1.016, 6.234, 0.878], [0.369, 9.084, 10.736], [7.011, 4.615, 1.214], [0.903, 5.773, 4.167], [8.891, 0.623, 6.807], [4.336, 0.822, 4.664], [9.695, 5.999, 4.221], [6.049, 9.908, 2.292], [4.729, 6.131, 0.677], [8.837, 8.113, 5.016], [3.24, 9.869, 7.856], [6.179, 10.925, 7.119], [3.273, 1.712, 10.229], [10.776, 9.046, 8.457], [5.172, 2.995, 3.003], [7.797, 0.819, 9.49], [7.379, 6.605, 7.899], [5.484, 4.811, 9.633], [2.521, 9.515, 2.552], [8.457, 9.399, 8.514], [5.536, 6.838, 2.763], [2.255, 10.668, 10.759], [9.55, 5.638, 7.825], [10.637, 1.581, 8.937], [4.485, 0.38, 1.592], [2.646, 1.628, 7.051], [9.887, 7.496, 2.4], [6.111, 2.285, 0.056], [1.119, 7.781, 5.273], [8.624, 9.699, 2.549], [0.409, 9.06, 3.34], [5.772, 8.261, 0.672], [7.087, 4.69, 4.189], [10.075, 0.782, 2.869], [6.785, 7.248, 5.777], [9.066, 9.559, 0.182], [3.125, 3.823, 5.231], [2.939, 7.87, 9.975], [9.228, 2.654, 0.335], [5.401, 2.275, 8.344], [11.102, 1.653, 5.249], [2.777, 7.888, 6.89], [9.279, 5.815, 11.053], [3.355, 5.364, 2.615], [4.821, 8.519, 6.012], [10.423, 7.542, 6.685], [0.674, 3.968, 6.74], [5.46, 4.794, 6.765], [0.246, 4.367, 9.705], [9.41, 3.279, 5.54]]}}, "structure_relaxed_by_dft": {"cubic_cell_side_angstrom": 11.129, "positions_angstrom": {"N": [[1.303, 4.475, 8.244], [8.276, 1.972, 5.888], [1.28, 4.811, 10.981], [7.85, 10.338, 7.091], [8.226, 10.374, 9.953], [1.68, 5.814, 2.538], [1.053, 2.285, 6.636], [3.417, 2.086, 5.535], [7.647, 7.921, 8.989], [6.375, 3.118, 4.223], [8.779, 4.474, 4.409], [1.519, 7.682, 11.06], [10.498, 0.303, 6.257], [3.755, 4.824, 9.573], [5.816, 0.715, 5.664], [1.465, 4.449, 5.192], [10.089, 4.217, 6.869], [2.776, 6.988, 8.416], [3.869, 4.104, 3.67], [5.992, 5.614, 8.216], [7.77, 1.796, 10.898], [6.317, 5.56, 5.467], [4.91, 9.816, 7.274], [10.06, 5.449, 9.5], [5.897, 3.151, 6.943], [5.824, 3.167, 9.724], [10.46, 6.495, 1.009], [2.978, 10.604, 1.278], [3.706, 4.778, 6.666], [9.084, 1.292, 8.418], [6.119, 5.439, 11.095], [6.754, 5.498, 2.706], [4.46, 1.443, 3.006], [6.342, 0.854, 8.494], [8.614, 4.315, 0.61], [3.043, 9.583, 9.576], [4.7, 1.27, 0.1], [9.939, 1.816, 1.652], [3.662, 4.77, 1.022], [2.17, 11.113, 7.262], [3.673, 1.902, 8.446], [4.309, 7.547, 10.991], [10.572, 2.816, 10.142], [6.107, 3.174, 1.523]], "Si": [[4.3, 9.653, 4.027], [0.458, 10.991, 7.566], [6.597, 2.235, 5.659], [2.878, 5.273, 8.179], [7.823, 7.667, 10.758], [2.836, 4.05, 10.838], [1.018, 6.229, 0.865], [0.347, 9.086, 10.76], [7.014, 4.619, 1.228], [0.896, 5.788, 4.152], [8.897, 0.622, 6.818], [4.331, 0.816, 4.658], [9.678, 6.01, 4.197], [6.026, 9.928, 2.287], [4.698, 6.1, 0.684], [8.896, 8.072, 5.047], [3.246, 9.862, 7.863], [6.188, 10.923, 7.117], [3.26, 1.699, 10.212], [10.785, 9.053, 8.472], [5.176, 2.992, 2.999], [7.802, 0.831, 9.492], [7.384, 6.626, 7.873], [5.497, 4.815, 9.637], [2.448, 9.587, 2.586], [8.46, 9.403, 8.514], [5.477, 6.814, 2.805], [2.247, 10.656, 10.764], [9.557, 5.65, 7.808], [10.648, 1.601, 8.953], [4.491, 0.381, 1.582], [2.644, 1.619, 7.029], [9.879, 7.517, 2.364], [6.114, 2.291, 0.051], [1.157, 7.789, 5.256], [8.593, 9.735, 2.528], [0.333, 9.117, 3.374], [5.766, 8.227, 0.733], [7.081, 4.689, 4.195], [10.183, 0.709, 2.841], [6.79, 7.277, 5.745], [9.037, 9.584, 0.204], [3.129, 3.829, 5.229], [2.934, 7.88, 9.985], [9.24, 2.654, 0.368], [5.4, 2.276, 8.342], [11.087, 1.643, 5.243], [2.783, 7.876, 6.888], [9.28, 5.811, 11.039], [3.346, 5.334, 2.593], [4.822, 8.521, 6.008], [10.492, 7.551, 6.717], [0.668, 3.957, 6.705], [5.464, 4.805, 6.766], [0.248, 4.364, 9.689], [9.411, 3.282, 5.532]]}}, "run_times": ["melt and quenches on learned NEPs in LAMMPS, and an anneal on PET-MAD-S 1.6, 6 runs (100 atoms): 2,370 to 2,580 s each on 4 vCPUs (Intel Xeon).", "r²SCAN+rVV10 relaxation in VASP, 6 runs (100 atoms): 295 to 1,048 s each on 16 vCPUs (AMD EPYC, Intel Xeon).", "r²SCAN response to a field in VASP, 4 runs (100 atoms): 718 to 1,931 s each on 16 vCPUs (AMD EPYC, Intel Xeon).", "r²SCAN+rVV10 force constants in VASP, 3 runs (100 atoms): 451 to 1,068 s each on 16 vCPUs (AMD EPYC, Intel Xeon).", "r²SCAN+rVV10 elastic constants in VASP, 6 runs (100 atoms): 602 to 1,130 s each on 16 vCPUs (AMD EPYC, Intel Xeon).", "HSE06 levels in VASP, 4 runs (100 atoms): 103 to 436 s each on 16 vCPUs (AMD EPYC).", "r²SCAN optical spectrum in VASP, 4 runs (100 atoms): 268 to 978 s each on 16 vCPUs (AMD EPYC, Intel Xeon).", "r²SCAN response to a field in VASP (again, by damped steps, as the Born charges had missed their sum rule), 2 runs (100 atoms): 1,747 to 3,431 s each on 16 vCPUs (AMD EPYC).", "r²SCAN+rVV10 force constants in VASP, with no result: 230 s on 16 vCPUs (Intel Xeon)."]}